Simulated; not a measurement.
{"formula": "ZnSiSb2", "space_group": "I-42d", "property": "point defect", "of": {"defect": "Al on Zn's site"}, "method": {"name": "r²SCAN+rVV10 supercell at one k-point, searched from several starting structures in PBEsol, corrected for its size, and set against HSE06's band edges", "program": "VASP 6.6.1, with our DFT code for the band edges and the permittivity, and pydefect 0.10.1 for the correction"}, "notes": ["Charges from +1 to −1 were calculated, in a supercell of 48 atoms whose images lie 11.2 Å apart. There, at one mean-value k-point, away from Γ, VASP relaxed ten defect structures with PBEsol, and then, with r²SCAN+rVV10, the best at each charge that the defect held. A relaxation stops, often at its first step in the second functional, once it is predicted to gain under 4 meV more in the first or 8 meV in the second, and that gain is counted. One that runs out of steps may have up to 50 meV left. The size correction (after Kumagai and Oba) uses a static permittivity of 14.8 to 15.1 by axis.", "Only the nearest neighbours are listed, so longer bonds may be left out.", "The remaining notes are on the crystal's structure and ground state.", "Without spin–orbit coupling, a narrow gap in r²SCAN+rVV10 of a compound of Sb, Te, Hg or Tl can be too wide as well as too narrow.", "With spin–orbit coupling a gap in r²SCAN+rVV10 is usually too narrow, so it needn't be nearer the real one than the gap without."], "caution": "Some of these results are doubtful; see the notes after them.", "values": {"host_band_gap_eV": 1.18, "stable_charges": [1, 0], "transition_levels": [{"charges": "+1/0", "above_valence_band_eV": 1.16, "below_conduction_band_eV": 0.01, "kind": "shallow donor"}], "formation_energy_with_fermi_level_at_valence_band_top_eV": {"+1": 0.21, "0": 1.38, "-1": 2.84}, "formation_energy_with_fermi_level_in_mid_gap_eV": 0.8, "growth_for_these_energies": {"favours_the_defect": "most", "chemical_potentials_from_elements_at_0_K_eV": {"Al": -0.47, "Zn": -0.17}, "in_equilibrium_with": ["the phases into which the crystal would decompose, in its place", "elemental Sb", "solid ZnSb₂ (structure by analogy)", "solid AlSb from the Materials Project"]}}, "structure": {"cell": {"a": 6.038, "c": 11.898}, "sites": [["Zn", "4a", 0, 0, 0], ["Si", "4b", 0, 0, 0.5], ["Sb", "8d", 0.2541, 0.25, 0.125]], "relaxed_in": "r²SCAN+rVV10", "starting_structure": "a calculated one from the Alexandria database"}, "ground_state": {"method": "r²SCAN+rVV10", "program": "our DFT code", "energy_above_hull_meV_per_atom": 40, "magnetic_order": "none"}, "notes_on_the_results": {"notes": ["Aligned by the mean electrostatic potential, HSE06's valence-band top lies 0.19 eV below r²SCAN+rVV10's, and its conduction-band bottom 0.16 eV above r²SCAN+rVV10's, whose gap is 0.83 eV with the supercell's settings. These values leave out spin–orbit coupling, which narrows the ground state's gap by 0.19 eV. Unless it is said below, a deep level stays put while those edges move, so its depth changes by that edge's shift.", "The level (+1/0) is shallow: no deeper state of its electron was found by a search that began in PBEsol, and a hydrogen-like model with a calculated band mass of 0.23 free-electron masses binds it by roughly 0.014 eV. No negative state was found to be stable in the gap (though the crossing (+1/−1) lies only 0.14 eV inside the conduction band).", "At a charge of +1, it has 4 Sb at 2.68 Å, where Zn had 4 Sb at 2.62 Å.", "At a charge of −1 it or the atoms near it can rearrange, but the best such structure that was found misses being stable by 0.29 eV where it comes nearest: it has 1 Si at 2.52 Å and 3 Sb at 2.67 Å, where Zn had 4 Sb at 2.62 Å (of which 1 Sb is now 3.73 Å away), and lies 1.4 Å off the site.", "These energies put the crystal 40 meV per atom above its competing phases of other formulas, so it is taken as level with them, which narrows the chemical potentials' range or fixes them.", "At a charge of −1 the extra electrons spread widely from each of the search's usual starting structures that settled in PBEsol, whose conduction band lies too low. So three distorted starting structures were relaxed again at a k-point where that band lies 0.17 eV higher. The lowest structure that kept those electrons localised was relaxed in r²SCAN+rVV10 at the usual k-point, and kept them there too."], "on_the_method": {"known_error": "Twenty donors' levels were 0.15 eV from measured ones on average, but the seven deeper than 0.1 eV were 0.4 off and the worst 1.4; formation energies were 0.5 eV off for Schottky and Frenkel pairs, nearly all in halides, and a like calculation of neutral oxygen vacancies was 0.8 eV off."}}, "run_times": {"this_property": ["Our DFT code, r²SCAN single point, 2 runs (8 atoms): 7 s (75 k-points) and 12 s (200 k-points) on 4 vCPUs (AMD EPYC).", "Our DFT code, r²SCAN single point with band energies, 2 runs (8 atoms, 5×5×5 k-mesh): 12 s (bands at 24 k-points) and 17 s (bands at 70 k-points) on 4 vCPUs (AMD EPYC).", "Our DFT code, HSE06 single point with band energies (8 atoms, 75 k-points, bands at 5 k-points): 73 s on 16 vCPUs (Intel Xeon).", "Our DFT code, r²SCAN single point with band energies (8 atoms, 5×5×5 k-mesh, bands at 4 k-points): 13 s on 4 vCPUs (Intel Xeon).", "Our DFT code, r²SCAN DFPT Γ-point phonons, permittivity and Born charges with their ground state (8 atoms, 5×5×5 k-mesh, 9×9×9 k-mesh for the density and further k-points of its own for the field's response): 2.8 min on 16 vCPUs (Intel Xeon).", "pydefect, finite-size charge corrections, 10 runs: 2 to 3 s each on 4 vCPUs (AMD EPYC), summing to 23 s.", "Its runs, timed or not, include those on the perfect crystal, and any on an element, but not those behind its hull of competing phases."]}}